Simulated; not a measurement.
{"formula": "NdHO", "space_group": "P4/nmm", "property": "vacancy", "of": {"defect": "Nd vacancy", "site": ["Nd", "4e", 0, 0, 0.5], "charge": 0}, "method": {"name": "r²SCAN supercell, relaxed in a fixed cell", "program": "our DFT code", "known_error": "In 25 pure metals the vacancy's energy was 0.3 eV from the measured one on average and up to 1.1 eV off, and five vacancies other than O's in compounds with a gap were 0.2 to 1.1 eV too low; no alloy or metallic compound was checked, and of magnetic compounds only two oxides, whose O vacancies were 0.3 and 0.9 eV too high."}, "notes": ["It is in a supercell of 96 atoms that repeats every 11.2 Å.", "The 4f electrons of Nd are held in the core, so a vacancy's electrons or holes can't change their number here. If they do in the real crystal, the vacancy takes less energy.", "In the compound the chemical potential of Nd is at most its element's, and wherever it is lower, the vacancy costs less by as much.", "Only the neutral defect was calculated, though in a crystal with a gap a charged one may cost less.", "An element's sites are numbered in the order in which the structure lists them.", "The remaining notes are on the crystal's structure and ground state.", "A real form can lie above another if it is made at high pressure or temperature. DFT can also misrank two forms, as r²SCAN puts rutile above anatase, and hcp Co above bcc.", "Nd is calculated as trivalent, with its 4f electrons held in the core, so their moment and levels are left out. Its PAW file is pslibrary's, regenerated with an added f projector that was set by agreement with VASP.", "The gap in r²SCAN is usually too narrow, but the 4f levels that are left out, above all Pr's and Tb's, can really lie inside a wide gap, and make the real one narrower still."], "caution": "The crystal's structure or ground state is in some doubt; see the notes after the results.", "structure": {"origin_choice": 2, "cell": {"a": 7.894, "c": 5.575}, "sites": [["Nd", "2a", 0.75, 0.25, 0], ["Nd", "2c", 0.25, 0.25, 0.0538], ["Nd", "4e", 0, 0, 0.5], ["O", "8i", 0.25, 0.5147, 0.2561], ["H", "8i", 0.25, 0.0206, 0.7529]], "relaxed_in": "r²SCAN", "starting_structure": "a calculated one from the Materials Project"}, "values": {"formation_energy_with_its_atom_put_in_its_element_eV": 7.36, "the_same_with_no_atom_moved_eV": 13.33, "element_as": "double hcp Nd (space group P6_3/mmc)", "change_of_net_moment_without_4f_moments_muB": 1.0}, "ground_state": {"method": "r²SCAN", "program": "our DFT code", "energy_above_hull_meV_per_atom": 25, "magnetic_order_without_4f_moments": "none"}, "notes_on_the_results": {"notes": ["Of the sites that DFT relaxed, the cheapest is Nd3. In the unrelaxed cell, electrons or holes crowd the bands, for which our own rough estimate has taken 0.11 eV off. Without such corrections, relaxing gains 6.09 eV.", "Relaxing moves the nearest atoms: 4 O by between 0.14 Å inwards and 0.26 Å outwards; 4 H by between 1.14 Å inwards and 0.14 Å outwards. That counts only the distance from the site, and the whole move is up to 2.35 Å. The distances that shorten by 0.4 Å or more, to under 3.6 Å, are 1 H–O from 2.78 to 0.97 Å, 1 H–H from 2.56 to 0.87 Å, 1 H–Nd from 4.30 to 2.88 Å, 1 H–Nd from 4.71 to 3.00 Å, 1 H–O from 3.91 to 2.64 Å, 1 H–H from 4.13 to 2.26 Å and 8 more, which may include new bonds.", "The crystal's gap in r²SCAN is 2.35 eV, and the vacancy leaves 1.0 electrons in it, about 1.9 eV above the valence band.", "A learned potential (PET-OMat) gave DFT its first guesses. It also pushed the atoms around this vacancy to look for other minima, and the lowest that it reached in that way led DFT to the form that counts. Such a search can miss a still lower one. 17 further starting structures for DFT had a new bond between two of the vacancy's anions, or one anion moved into the empty site. Those gave no clearly lower form. Also relaxed: Nd3 from the undistorted crystal, 0.39 eV higher (its largest move is H's 1.11 Å, its shortest new contact is H–H at 0.75 Å and its highest filled level lies about 2.6 eV above the valence band); Nd3 from a starting structure with bonded anions, 0.44 eV higher (its largest move is H's 2.37 Å, its shortest new contact is H–O at 0.97 Å and its highest filled level lies about 1.0 eV above the valence band); Nd2 from a pushed guess, 0.55 eV higher (its largest move is H's 2.33 Å and its shortest new contact is H–O at 0.97 Å); Nd1 from a pushed guess, 0.62 eV higher; Nd1 from a starting structure with bonded anions, 0.67 eV higher; Nd3 from a starting structure with bonded anions, 1.07 eV higher; Nd2 from a starting structure with bonded anions, 1.21 eV higher; Nd2 from the undistorted crystal, 3.06 eV higher; Nd1 from the undistorted crystal, 4.28 eV higher; Nd2 from a starting structure with an anion in the empty site, 5.57 eV higher; Nd1 from a starting structure with bonded anions, 5.70 eV higher; Nd3 from a starting structure with bonded anions, 5.89 eV higher; and 1 more.", "The remaining notes are on the crystal's structure and ground state.", "The crystal lies 25 meV per atom above another structure of this formula, one from our own calculations in space group P-62m."]}, "run_times": {"this_property": ["The learned potential PET-OMat, relaxations of a supercell with a vacancy (95 atoms, 3 defect positions): 1.9 min on 16 vCPUs (AMD EPYC).", "Our DFT code, r²SCAN relaxation in a fixed cell, 40 runs (9 k-points): from 39 s (95 atoms, 9 steps) to 9.5 min (95 atoms, spin-polarised, 22 steps) on 16 vCPUs, summing to 2.0 h.", "Our DFT code, r²SCAN single point, 50 runs (95 atoms): from 33 s (9 k-points) to 2.9 min (9 k-points, spin-polarised) on 16 vCPUs, summing to 77 min.", "Our DFT code, r²SCAN single point, 2 runs (24 atoms): 14 s (36 k-points) and 19 s (64 k-points) on 4 vCPUs (Intel Xeon).", "Together these used 53 vCPU-hours.", "Its runs, timed or not, include those on the perfect crystal, but not any shared ones behind its element's energy."]}}